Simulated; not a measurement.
{"case": "Sn in place of Al or In at the interface of In₀.₅Al₀.₅As on InP(001)", "method": "The results below are calculated by density functional theory, and not measured. Each follows the name of its functional. The learned potential PET-MAD relaxed 101 starting structures. From its lowest and displacements of the best, r²SCAN in our DFT code (PAW, 500 eV, Gaussian smearing of 0.1 eV) relaxed 22 to 0.02 eV/Å on a shifted 3×3 k-mesh, and gave the listed sites' values on 7×7. The cell keeps the clean superlattice's size. HSE06, also in our DFT code, ran on the whole cell at r²SCAN's structures. Its value is its difference from r²SCAN on 2×2, added to r²SCAN's. Taking that on 2×2 with another shift instead moves the energies and shifts that are given by up to 0.01 eV. Band edges are the bulk crystal's in the same functional, placed in the cell by the potential at its atoms. For the lower density, only each region's lowest site, and any undistorted rival of a distorted one, were relaxed again by r²SCAN in a wider cell, with spin where they had it and values on 4×4. The meshes leave a change of under about 0.03 eV between the densities unresolved. A site has spin only where a moment is given. Nothing has spin–orbit coupling.", "check_against_measurements": "Eight partition energies, of B, P and As between Si or Ge and SiGe and of Be and Zn at junctions on GaAs and InP, were compared with values worked out from measured concentrations, after scaling to the measured alloy where that differed. r²SCAN had the preferred side right in all eight and missed them by 0.05 eV (root mean square), and HSE06 by 0.07 eV, against 0.12 eV for guessing no preference. Arsenic was tested only against Ge, and the values on Si are means over two ordered alloys, of which that with 25% Ge gave P no preference. No measurement tested the segregation energies to the interface itself, the shifts, the offsets, any interstitial, any other dopant or host, or any other sort of junction.", "numerical_checks": "In 13 cases at such junctions, r²SCAN single points in VASP came within 0.02 eV of our DFT code's for one segregation energy each and any shift, and a finer k-mesh moved those by up to 0.02 eV. A longer search found no lower site for that energy. In eight more, with Li, Na, Cu, Br, Tl, Pb, Sc and Cd, r²SCAN in VASP came within 0.03 eV.", "limits": "This is one ordered interface at 0 K, with one dopant atom in each cell. It has no steps, dislocations, vacancies, clusters or second phases, which can dominate a real sample, and nothing tests whether so much of the dopant would dissolve.", "interface": "Calculated figures here are r²SCAN's, unless another method is named. The cell is a coherent (001) superlattice of 28 Å of InP and 31 Å of In₀.₅Al₀.₅As, in the zinc-blende structure, at r²SCAN's lattice constant of InP (a = 5.907 Å). The In₀.₅Al₀.₅As is stretched by 0.4% in the plane. The In₀.₅Al₀.₅As is an ordered stand-in for the random alloy, in which every As has two In and two Al neighbours. Its cations have the CuAu order, along an axis in the interface's plane. At both interfaces the InP ends in In, which bonds to As. The atoms and the period were relaxed in r²SCAN from the ideal lattice's sites. No intermixed or stepped interface was tried, and there are no dislocations.", "definitions": "The segregation energy is that of the cell with Sn on the lowest site found at the interface, less that with it on the lowest found in one side's interior, both in place of Al or In. It is negative where the dopant prefers the interface, which reaches from about 4.0 Å under the boundary to 3.0 Å over it. The boundary is the height at which InP, below, meets In₀.₅Al₀.₅As. The energies in sites count from that lowest site at the interface. Every cell is neutral and has one dopant, so in an interior too the dopants form a sheet. Its carriers can pass to the other side, 1 to 2 nm away, so that reference isn't a bulk crystal's at a set Fermi level. The shift is the rise that the dopant gives to the bands of In₀.₅Al₀.₅As against those of InP, from the electrostatic potential at each side's deep atoms, followed along its slope to the boundary. Only one of the cell's two interfaces is doped. An offset is the edge of In₀.₅Al₀.₅As less that of InP. Sites that replace different atoms are compared at the chemical potentials that the crystals InP, InAs and AlAs set. It wasn't tried in place of P or As or as an interstitial, where it may lie lower.", "dopant_density_in_1e14_per_cm2": 1.43, "segregation_energy_eV": {"from the interior of InP": {"r2SCAN": -0.13, "HSE06": -0.14}, "from the interior of In₀.₅Al₀.₅As": {"r2SCAN": -0.02, "HSE06": -0.02}}, "band_offset_shift_eV": {"r2SCAN": null, "HSE06": null}, "lowest_site_at_the_interface": {"relaxed_in": "r2SCAN", "place": "the second atomic layer of In₀.₅Al₀.₅As", "sort": "in place of In", "height_over_the_boundary_A": 2.2, "neighbours": "4 As at 2.70 Å", "replaces_atom": 81}, "partition_energy_eV": {"inside In₀.₅Al₀.₅As less inside InP": {"r2SCAN": -0.1, "HSE06": -0.12}}, "band_offsets_eV": {"r2SCAN": {"clean": {"valence": 0.15, "conduction": 0.27}}, "HSE06": {"clean": {"valence": 0.19, "conduction": 0.25}}}, "at_a_lower_density_in_r2SCAN": {"dopant_density_in_1e14_per_cm2": 0.72, "segregation_energy_eV": {"from the interior of InP": -0.07, "from the interior of In₀.₅Al₀.₅As": -0.02}, "band_offset_shift_eV": null, "neighbours_at_the_interface": "4 As at 2.68 to 2.69 Å"}, "sites": [{"relaxed_in": "r2SCAN", "place": "the interior of InP", "sort": "in place of In", "height_over_the_boundary_A": -15.6, "neighbours": "4 P at 2.62 Å", "replaces_atom": 33, "counts_as_the_interface": false, "energy_eV": {"r2SCAN": 0.13, "HSE06": 0.14}}, {"relaxed_in": "r2SCAN", "place": "the seventh atomic layer of InP", "sort": "in place of In", "height_over_the_boundary_A": -9.7, "neighbours": "4 P at 2.61 to 2.62 Å", "replaces_atom": 49, "counts_as_the_interface": false, "energy_eV": {"r2SCAN": 0.13}}, {"relaxed_in": "r2SCAN", "place": "the third atomic layer of InP", "sort": "in place of In", "height_over_the_boundary_A": -3.7, "neighbours": "4 P at 2.62 to 2.63 Å", "replaces_atom": 67, "counts_as_the_interface": true, "energy_eV": {"r2SCAN": 0.12}, "band_offset_shift_eV": {"r2SCAN": null}}, {"relaxed_in": "r2SCAN", "place": "the first atomic layer of InP", "sort": "in place of In", "height_over_the_boundary_A": -0.8, "neighbours": "2 P at 2.62 Å and 2 As at 2.68 Å", "replaces_atom": 73, "counts_as_the_interface": true, "energy_eV": {"r2SCAN": 0.09}, "band_offset_shift_eV": {"r2SCAN": null}}, {"relaxed_in": "r2SCAN", "place": "the first atomic layer of InP", "sort": "in place of In", "height_over_the_boundary_A": -0.8, "neighbours": "2 P at 2.63 Å and 2 As at 2.70 to 2.71 Å", "replaces_atom": 75, "counts_as_the_interface": true, "energy_eV": {"r2SCAN": 0.09, "HSE06": 0.09}, "band_offset_shift_eV": {"r2SCAN": null, "HSE06": null}}, {"relaxed_in": "r2SCAN", "place": "the second atomic layer of In₀.₅Al₀.₅As", "sort": "in place of In", "height_over_the_boundary_A": 2.2, "neighbours": "4 As at 2.70 Å", "replaces_atom": 81, "counts_as_the_interface": true, "energy_eV": {"r2SCAN": 0.0, "HSE06": 0.0}, "band_offset_shift_eV": {"r2SCAN": null, "HSE06": null}}, {"relaxed_in": "r2SCAN", "place": "the second atomic layer of In₀.₅Al₀.₅As", "sort": "in place of Al", "height_over_the_boundary_A": 2.3, "neighbours": "4 As at 2.68 to 2.69 Å", "replaces_atom": 83, "counts_as_the_interface": true, "energy_eV": {"r2SCAN": 0.1}, "band_offset_shift_eV": {"r2SCAN": null}}, {"relaxed_in": "r2SCAN", "place": "the interior of In₀.₅Al₀.₅As", "sort": "in place of In", "height_over_the_boundary_A": 14.0, "neighbours": "4 As at 2.70 Å", "replaces_atom": 113, "counts_as_the_interface": false, "energy_eV": {"r2SCAN": 0.02, "HSE06": 0.02}}, {"relaxed_in": "r2SCAN", "place": "the interior of In₀.₅Al₀.₅As", "sort": "in place of Al", "height_over_the_boundary_A": 14.0, "neighbours": "4 As at 2.70 to 2.71 Å", "replaces_atom": 115, "counts_as_the_interface": false, "energy_eV": {"r2SCAN": 0.07}}], "change_in_an_electrons_potential_energy": {"about": "In r²SCAN, with the dopant on that lowest site: the median over the other atoms in slices of 4 Å, against the deep atoms of InP.", "height_over_the_boundary_A": [-26, -22, -19, -14, -10, -6, -2, 2, 6, 10, 14, 18, 22, 26, 29], "eV": [0.02, 0.02, 0.02, 0.0, -0.04, -0.09, -0.17, -0.24, -0.23, -0.16, -0.11, -0.07, -0.04, -0.02, 0.0]}, "why_null": ["For r²SCAN's shift, HSE06's shift, the lower density's shift and a shift in sites: the doped cell has a partly filled band or bent bands, so that the shift depends on where it's read."], "structures": {"about": "Cartesian positions in Å, both relaxed in r²SCAN. The doped one has the lowest site at the interface, and began from PET-MAD's relaxed structure. Atoms count from 1.", "cell": [[8.3534, 0.0, 0.0], [0.0, 8.3534, 0.0], [0.0, 0.0, 59.0332]], "boundary_z": 28.12, "clean": ["In 0.000 0.000 0.766", "In 4.176 4.177 0.767", "In 4.176 0.000 0.718", "In 0.000 4.177 0.719", "P 2.099 0.019 2.221", "P 6.276 4.196 2.221", "P 6.253 -0.020 2.221", "P 2.077 4.157 2.221", "In 2.088 2.088 3.719", "In 6.265 6.265 3.718", "In 2.088 6.265 3.680", "In 6.264 2.088 3.680", "P 4.185 2.090 5.176", "P 0.009 6.267 5.176", "P 4.167 6.262 5.176", "P -0.010 2.085 5.176", "In 0.000 -0.001 6.655", "In 4.176 4.176 6.655", "In 4.176 -0.001 6.650", "In 0.000 4.176 6.650", "P 2.089 0.001 8.129", "P 6.266 4.178 8.129", "P 6.264 -0.003 8.129", "P 2.087 4.174 8.129", "In 2.088 2.087 9.608", "In 6.265 6.264 9.608", "In 2.088 6.264 9.604", "In 6.265 2.088 9.604", "P 4.177 2.088 11.083", "P 0.001 6.264 11.083", "P 4.176 6.264 11.083", "P -0.001 2.087 11.083", "In 0.000 -0.001 12.560", "In 4.176 4.176 12.560", "In 4.176 -0.001 12.559", "In 0.000 4.176 12.560", "P 2.088 -0.001 14.036", "P 6.265 4.176 14.036", "P 6.265 -0.001 14.036", "P 2.088 4.176 14.036", "In 2.088 2.087 15.513", "In 6.265 6.264 15.513", "In 2.088 6.264 15.513", "In 6.265 2.087 15.513", "P 4.176 2.086 16.990", "P -0.001 6.263 16.990", "P 4.177 6.265 16.990", "P 0.000 2.088 16.990", "In 0.000 -0.001 18.464", "In 4.176 4.176 18.464", "In 4.176 -0.001 18.468", "In 0.000 4.176 18.468", "P 2.086 -0.002 19.943", "P 6.263 4.175 19.943", "P 6.267 0.000 19.943", "P 2.090 4.177 19.943", "In 2.088 2.088 21.418", "In 6.264 6.264 21.417", "In 2.088 6.264 21.422", "In 6.265 2.088 21.422", "P 4.174 2.079 22.897", "P -0.003 6.255 22.897", "P 4.179 6.274 22.897", "P 0.002 2.097 22.897", "In -0.001 0.000 24.354", "In 4.176 4.176 24.354", "In 4.176 0.000 24.392", "In -0.001 4.176 24.392", "P 2.068 -0.012 25.852", "P 6.245 4.165 25.852", "P 6.284 0.011 25.852", "P 2.107 4.188 25.852", "In 2.088 2.088 27.306", "In 6.265 6.265 27.306", "In 2.088 6.265 27.354", "In 6.265 2.089 27.354", "As 4.153 1.977 28.913", "As -0.024 6.154 28.913", "As 4.200 6.378 28.913", "As 0.023 2.201 28.913", "In -0.002 0.001 30.344", "In 4.175 4.177 30.344", "Al 4.175 0.001 30.388", "Al -0.001 4.178 30.387", "As 2.166 -0.110 31.831", "As 6.343 4.067 31.831", "As 6.185 0.112 31.831", "As 2.008 4.288 31.831", "In 2.087 2.089 33.275", "In 6.264 6.266 33.275", "Al 2.087 6.266 33.315", "Al 6.264 2.090 33.315", "As 4.255 1.998 34.761", "As 0.078 6.175 34.761", "As 4.096 6.358 34.762", "As -0.080 2.182 34.761", "In -0.001 0.002 36.224", "In 4.175 4.178 36.224", "Al 4.176 0.001 36.229", "Al -0.001 4.178 36.229", "As 2.175 -0.090 37.692", "As 6.352 4.086 37.692", "As 6.176 0.093 37.692", "As 1.999 4.270 37.692", "In 2.087 2.089 39.155", "In 6.264 6.266 39.155", "Al 2.087 6.266 39.159", "Al 6.264 2.089 39.159", "As 4.264 2.000 40.622", "As 0.087 6.177 40.622", "As 4.087 6.356 40.622", "As -0.089 2.179 40.622", "In -0.001 0.001 42.087", "In 4.175 4.178 42.088", "Al 4.176 0.002 42.088", "Al -0.001 4.178 42.088", "As 2.177 -0.088 43.553", "As 6.353 4.088 43.553", "As 6.175 0.091 43.553", "As 1.998 4.267 43.553", "In 2.087 2.090 45.018", "In 6.264 6.266 45.018", "Al 2.087 6.266 45.018", "Al 6.264 2.089 45.018", "As 4.265 2.001 46.483", "As 0.089 6.177 46.483", "As 4.086 6.354 46.484", "As -0.090 2.177 46.484", "In -0.001 0.000 47.951", "In 4.176 4.177 47.951", "Al 4.176 0.001 47.947", "Al -0.001 4.177 47.947", "As 2.179 -0.087 49.414", "As 6.356 4.089 49.414", "As 6.173 0.089 49.414", "As 1.996 4.266 49.414", "In 2.088 2.089 50.882", "In 6.264 6.266 50.881", "Al 2.088 6.266 50.877", "Al 6.264 2.089 50.877", "As 4.268 2.009 52.344", "As 0.091 6.186 52.344", "As 4.085 6.345 52.344", "As -0.092 2.168 52.344", "In 0.000 0.000 53.831", "In 4.176 4.177 53.831", "Al 4.176 0.000 53.791", "Al -0.001 4.177 53.791", "As 2.198 -0.079 55.275", "As 6.375 4.098 55.275", "As 6.154 0.079 55.275", "As 1.977 4.256 55.275", "In 2.088 2.089 56.762", "In 6.265 6.265 56.762", "Al 2.088 6.265 56.719", "Al 6.265 2.088 56.719", "As 4.288 2.112 58.193", "As 0.112 6.289 58.193", "As 4.064 6.241 58.193", "As -0.112 2.065 58.193"], "doped": ["In -0.002 -0.025 0.780", "In 4.175 4.152 0.780", "In 4.174 -0.024 0.731", "In -0.002 4.152 0.731", "P 2.098 -0.005 2.232", "P 6.275 4.172 2.232", "P 6.251 -0.044 2.232", "P 2.075 4.132 2.232", "In 2.086 2.064 3.729", "In 6.263 6.240 3.729", "In 2.087 6.240 3.690", "In 6.263 2.064 3.690", "P 4.184 2.067 5.184", "P 0.008 6.243 5.184", "P 4.166 6.238 5.184", "P -0.011 2.061 5.184", "In -0.001 -0.025 6.661", "In 4.175 4.152 6.662", "In 4.175 -0.024 6.657", "In -0.001 4.152 6.657", "P 2.088 -0.022 8.134", "P 6.265 4.154 8.135", "P 6.263 -0.027 8.134", "P 2.086 4.150 8.135", "In 2.087 2.064 9.611", "In 6.264 6.241 9.612", "In 2.087 6.241 9.607", "In 6.264 2.063 9.607", "P 4.177 2.064 11.084", "P 0.000 6.242 11.085", "P 4.175 6.242 11.084", "P -0.002 2.064 11.085", "In 0.000 -0.024 12.561", "In 4.176 4.153 12.558", "In 4.176 -0.024 12.560", "In 0.000 4.153 12.559", "P 2.088 -0.023 14.036", "P 6.264 4.154 14.033", "P 6.264 -0.023 14.036", "P 2.089 4.153 14.033", "In 2.089 2.067 15.509", "In 6.264 6.241 15.509", "In 2.090 6.241 15.509", "In 6.264 2.067 15.510", "P 4.177 2.067 16.987", "P 0.000 6.239 16.983", "P 4.177 6.242 16.987", "P 0.000 2.070 16.983", "In 0.001 -0.022 18.449", "In 4.177 4.155 18.463", "In 4.177 -0.022 18.461", "In 0.000 4.155 18.464", "P 2.083 -0.023 19.929", "P 6.265 4.154 19.941", "P 6.272 -0.020 19.929", "P 2.090 4.156 19.941", "In 2.086 2.062 21.407", "In 6.269 6.249 21.407", "In 2.085 6.249 21.412", "In 6.270 2.061 21.412", "P 4.175 2.046 22.877", "P -0.002 6.237 22.893", "P 4.179 6.266 22.878", "P 0.003 2.075 22.893", "In 0.000 -0.021 24.353", "In 4.177 4.156 24.309", "In 4.177 -0.020 24.388", "In 0.000 4.156 24.386", "P 2.069 -0.032 25.857", "P 6.231 4.145 25.824", "P 6.284 -0.010 25.857", "P 2.123 4.167 25.824", "In 2.100 2.082 27.292", "In 6.254 6.230 27.293", "In 2.104 6.229 27.338", "In 6.250 2.083 27.338", "As 4.151 1.957 28.920", "As -0.019 6.059 28.880", "As 4.202 6.353 28.921", "As 0.020 2.250 28.880", "Sn -0.002 -0.022 30.331", "In 4.176 4.155 30.357", "Al 4.176 -0.021 30.394", "Al -0.001 4.155 30.414", "As 2.209 -0.139 31.880", "As 6.339 4.044 31.851", "As 6.141 0.095 31.882", "As 2.012 4.264 31.850", "In 2.092 2.074 33.309", "In 6.259 6.235 33.310", "Al 2.098 6.231 33.352", "Al 6.253 2.079 33.354", "As 4.252 1.984 34.802", "As 0.080 6.152 34.786", "As 4.098 6.327 34.801", "As -0.082 2.158 34.787", "In -0.001 -0.022 36.255", "In 4.174 4.156 36.279", "Al 4.175 -0.022 36.258", "Al -0.002 4.155 36.260", "As 2.175 -0.113 37.720", "As 6.360 4.061 37.730", "As 6.176 0.069 37.720", "As 1.989 4.248 37.731", "In 2.083 2.066 39.187", "In 6.267 6.243 39.187", "Al 2.083 6.245 39.192", "Al 6.267 2.064 39.192", "As 4.263 1.977 40.649", "As 0.086 6.157 40.658", "As 4.087 6.333 40.649", "As -0.090 2.153 40.657", "In -0.002 -0.022 42.124", "In 4.175 4.155 42.114", "Al 4.175 -0.022 42.115", "Al -0.001 4.155 42.118", "As 2.179 -0.111 43.582", "As 6.352 4.066 43.580", "As 6.172 0.068 43.583", "As 1.999 4.244 43.580", "In 2.088 2.067 45.045", "In 6.262 6.242 45.045", "Al 2.088 6.243 45.045", "Al 6.262 2.067 45.045", "As 4.265 1.979 46.510", "As 0.088 6.155 46.508", "As 4.086 6.331 46.510", "As -0.091 2.155 46.508", "In -0.002 -0.022 47.974", "In 4.175 4.155 47.977", "Al 4.175 -0.022 47.971", "Al -0.002 4.155 47.970", "As 2.178 -0.110 49.436", "As 6.356 4.067 49.437", "As 6.172 0.066 49.436", "As 1.995 4.242 49.437", "In 2.086 2.066 50.903", "In 6.263 6.243 50.903", "Al 2.086 6.243 50.898", "Al 6.263 2.066 50.898", "As 4.267 1.986 52.364", "As 0.090 6.163 52.365", "As 4.083 6.321 52.364", "As -0.094 2.145 52.365", "In -0.002 -0.023 53.850", "In 4.175 4.154 53.850", "Al 4.175 -0.023 53.808", "Al -0.002 4.154 53.809", "As 2.197 -0.102 55.292", "As 6.374 4.075 55.292", "As 6.152 0.055 55.292", "As 1.976 4.232 55.292", "In 2.086 2.065 56.778", "In 6.263 6.241 56.778", "Al 2.087 6.241 56.734", "Al 6.263 2.064 56.734", "As 4.287 2.088 58.207", "As 0.110 6.265 58.207", "As 4.063 6.217 58.207", "As -0.114 2.040 58.207"]}, "run_times": ["r²SCAN relaxation in our DFT code, 23 runs (160 atoms): 196 to 820 s each on 16 vCPUs (AMD EPYC, Intel Xeon).", "search of the dopant's sites with the learned potential PET-MAD (160 atoms): 217 s on 16 vCPUs (AMD EPYC).", "r²SCAN single point in our DFT code, 12 runs (2 to 160 atoms): 5 to 97 s each on 16 vCPUs (AMD EPYC).", "r²SCAN single point in our DFT code, 19 runs (160 atoms): 172 to 517 s each on 32 vCPUs (AMD EPYC).", "HSE06 single point in our DFT code, 10 runs (160 atoms): 137 to 218 s each on 32 vCPUs (AMD EPYC).", "r²SCAN relaxation in our DFT code, 4 runs (320 atoms): 171 to 341 s each on 32 vCPUs (AMD EPYC).", "r²SCAN single point in our DFT code, 4 runs (320 atoms): 404 to 600 s each on 60 vCPUs (Intel Xeon).", "r²SCAN band edges of a bulk crystal in our DFT code, 4 runs (2 to 8 atoms): 5 to 17 s each on 16 vCPUs (AMD EPYC).", "HSE06 band edges of a bulk crystal in our DFT code, 2 runs (2 to 8 atoms): 9 to 32 s each on 16 vCPUs (AMD EPYC)."]}